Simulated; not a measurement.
{"formula": "CsDyZnTe3", "space_group": "Cmcm", "property": "relaxed structure and ground state", "method": {"name": "rVV10", "program": "VASP 6.6.1", "in_general": "The crystal is relaxed with density functional theory in VASP, a plane-wave PAW code, using rVV10, a nonlocal van der Waals functional, with spin. DFT starts from a learned potential's guess (PET-MAD or PET-OMat) where that lies near the starting structure, and from the starting structure too where the guess goes far. A few collinear magnetic orders are tried wherever a moment survives, and the relaxation keeps the starting symmetry unless such an order lowers it. All this is at 0 K, for perfectly ordered crystals, without zero-point energy, spin–orbit coupling or a Hubbard U. VASP gives the energies, forces and stresses, and our own optimiser moves the atoms and the cell, with the stress corrected for the finite cutoff.", "caveats": ["Holding 4f in the core can leave false steps in formation energy against La and Lu, which keep it in the valence. We haven't measured them in rVV10. A frozen 4f shell overstates the lanthanides' contraction. In our r²SCAN tests against measured cells, insulators' volumes were typically 2% too large with Pr or Nd and 1 to 2% too small with Dy to Tm, against 0.5% too large with Y, La or Lu.", "Spin–orbit coupling, which is left out, may narrow this gap. In our tests on 257 tellurides, pooled over methods from PBE and r²SCAN to hybrids and G₀W₀, it took 0.2 eV off the gap in the median, and up to 0.6.", "Our PAW files hold the 4f electrons of Dy in the core, as those of a trivalent ion, so its 4f moments and levels are left out unless a method treats that shell by name."]}, "notes": ["Dy is calculated as trivalent, with its 4f electrons held in the core, so their moment and levels are left out.", "Holding 4f in the core can leave false steps in formation energy against La and Lu, which keep it in the valence. We haven't measured them in rVV10. A frozen 4f shell overstates the lanthanides' contraction. In our r²SCAN tests against measured cells, insulators' volumes were typically 2% too large with Pr or Nd and 1 to 2% too small with Dy to Tm, against 0.5% too large with Y, La or Lu."], "values": {"volume_Å3_per_atom": 36.42, "density_g_per_cm3": 5.65, "formation_energy_eV_per_atom": -1.084, "band_gap_eV": 1.24, "least_direct_gap_eV": 1.24, "magnetic_order_without_4f_moments": "none"}, "structure": {"cell": {"a": 4.45, "b": 16.699, "c": 11.761}, "sites": [["Cs", "4c", 0, 0.2554, 0.25], ["Dy", "4a", 0, 0, 0], ["Zn", "4c", 0, 0.5422, 0.25], ["Te", "4c", 0, 0.9405, 0.25], ["Te", "8f", 0, 0.3744, 0.5551]], "relaxed_in": "rVV10", "starting_structure": "a measured one from the Crystallography Open Database", "before_relaxation": {"space_group": "Cmcm", "cell": {"a": 4.384, "b": 16.709, "c": 11.619}, "sites": [["Cs", "4c", 0, 0.2558, 0.25], ["Dy", "4a", 0, 0, 0], ["Zn", "4c", 0, 0.5395, 0.25], ["Te", "4c", 0, 0.9411, 0.25], ["Te", "8f", 0, 0.3773, 0.5566]]}}, "measured": ["Measured at 153 K: a = 4.384 Å, b = 16.709 Å and c = 11.619 Å (Yao et al., Inorganic Chemistry, 2004; COD 4312033). The relaxed volume is 2.7% larger. In the measured cell, the relaxed fractional coordinates put every atom within 0.06 Å of its measured place."], "notes_on_the_results": {"notes": ["Relaxed CsDyZnTe₃: space group Cmcm, 12 atoms in the primitive cell, 36.42 Å³ per atom, 5.65 g/cm³", "Neighbours: Cs has 8 Te (2 at 3.81, 4 at 3.86 and 2 at 4.10 Å). Dy has 6 Te (2 at 3.10 and 4 at 3.13 Å) [DyTe₆ octahedron]. Zn has 4 Te (2 at 2.68 and 2 at 2.80 Å) [ZnTe₄ tetrahedron, angles 105 to 117°]. Te1 has 2 Zn at 2.80 Å (105° apart), 2 Dy at 3.10 Å and 2 Cs at 3.81 Å. Te2 has 1 Zn at 2.68 Å, 2 Dy at 3.13 Å and 3 Cs (2 at 3.86 and 1 at 4.10 Å). The shortest Dy–Zn distance is 3.75 Å.", "Formation energy: −1.084 eV per atom, from bcc Cs (space group Im-3m), hcp Dy (space group P6_3/mmc), hcp Zn (space group P6_3/mmc) and trigonal Te (space group P3_121).", "Magnetism: no moments survive from a start with parallel spins. Dy's 4f moment is left out, since its 4f electrons are held in the core.", "Band gap (rVV10): 1.24 eV, direct, at Γ. Spin–orbit coupling, which is left out, may narrow this gap. In our tests on 257 tellurides, pooled over methods from PBE and r²SCAN to hybrids and G₀W₀, it took 0.2 eV off the gap in the median, and up to 0.6."]}, "run_times": {"this_calculation": ["VASP, rVV10 single point (12 atoms, 12 k-points, spin-polarised, light settings): 53 s on 16 vCPUs (Intel Xeon).", "The learned potential PET-OMat, finite-difference Hessian to precondition DFT's relaxation, 2 runs (12 atoms): 9 s each on 4 vCPUs (AMD EPYC).", "VASP, rVV10 relaxation, 2 runs (12 atoms): 4.2 min (81 k-points, 3 steps) and 4.5 min (12 k-points, 5 steps) on 16 vCPUs.", "VASP, rVV10 single point with band energies (12 atoms, 24 k-points, bands at 52 k-points): 2.5 min on 16 vCPUs (Intel Xeon).", "Together these used 3.3 vCPU-hours."]}}